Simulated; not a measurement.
{"formula": "Y2AgAuSe4", "space_group": "P-6m2", "property": "dielectric response", "method": {"name": "r²SCAN perturbation theory for the field, and r²SCAN+rVV10 finite displacements for the vibrations, at 0 K", "program": "dft", "known_error": "In our tests against measurements, in r²SCAN, electronic permittivities over 5, in transition metals' compounds, were typically 16% too high (12 crystals), and static ones under 20 in those compounds were 13% off (10, mostly measured at room temperature)."}, "notes": ["The indices and the reflectance, at normal incidence, hold well below the gap and above the vibrations, and the polarisability is by Clausius and Mossotti's relation. A single permittivity is a mean over directions, and the single index and the reflectance follow from the mean electronic permittivity. The principal indices are listed lowest first, and the birefringence is their spread.", "Tensors have x along a and y in the plane of a and b, and a Born tensor is that of the atom at its site's listed position, with a row for each direction of the field. An element's sites are numbered in the structure's order.", "The listed frequencies are harmonic, at Γ and transverse, with each degenerate set given once, and a negative one is imaginary. Stability away from Γ wasn't calculated.", "The static permittivity is for a cell that keeps its shape, so it leaves out any part from a piezoelectric strain.", "The values leave out spin–orbit coupling.", "The remaining notes are on the crystal's structure and ground state.", "r²SCAN+rVV10 puts Cu's and Ag's filled d levels too high, so such a compound's gap is typically 0.6 to 1.1 eV too narrow, and can close.", "With spin–orbit coupling a gap in r²SCAN+rVV10 is usually too narrow, so it needn't be nearer the real one than the gap without."], "caution": "Some of these results are doubtful; see the notes after them.", "values": {"static_permittivity": 9.63, "electronic_permittivity": 5.88, "ionic_permittivity": 3.75, "refractive_index": 2.43, "principal_refractive_indices": [2.31, 2.31, 2.641], "birefringence": 0.331, "reflectance_below_the_gap": 0.173, "electronic_polarisability_Å3_per_formula_unit": 35.3, "static_permittivity_tensor": [[10.2, 0, 0], [0, 10.2, 0], [0, 0, 8.42]], "electronic_permittivity_tensor": [[5.34, 0, 0], [0, 5.34, 0], [0, 0, 6.97]], "born_charges_e": [{"site": "Ag", "mean": 0.63, "tensor": [[0.22, 0, 0], [0, 0.22, 0], [0, 0, 1.46]]}, {"site": "Y", "mean": 3.69, "tensor": [[4.19, 0, 0], [0, 4.19, 0], [0, 0, 2.69]]}, {"site": "Au", "mean": 0.22, "tensor": [[-0.2, 0, 0], [0, -0.2, 0], [0, 0, 1.06]]}, {"site": "Se1", "mean": -2.17, "tensor": [[-2.21, 0, 0], [0, -2.21, 0], [0, 0, -2.09]]}, {"site": "Se2", "mean": -1.95, "tensor": [[-1.99, 0, 0], [0, -1.99, 0], [0, 0, -1.87]]}], "infrared_active_frequencies_cm-1": [38, 48, 100, 124, 164, 176, 258, 267], "permittivity_that_each_adds": [0.02, 0.08, 0.0, 0.05, 3.12, 0.15, 0.33, 0.0], "other_optical_frequencies_cm-1": [-12, 119, 127, 162, 232, 261], "highest_polar_longitudinal_frequency_cm-1": 277}, "structure": {"cell": {"a": 4.192, "c": 15.698}, "sites": [["Ag", "1a", 0, 0, 0], ["Y", "2h", "1/3", "2/3", 0.2522], ["Au", "1f", "2/3", "1/3", 0.5], ["Se", "2g", 0, 0, 0.1561], ["Se", "2i", "2/3", "1/3", 0.3474]], "relaxed_in": "r²SCAN+rVV10", "starting_structure": "a calculated one from the Open Quantum Materials Database"}, "ground_state": {"method": "r²SCAN+rVV10", "program": "dft", "energy_above_hull_meV_per_atom": 136, "magnetic_order": "none"}, "notes_on_the_results": {"notes": ["Of the 3.75 that the ions add to the mean permittivity, 3.12 comes from the vibration at 164 cm⁻¹ (kinetic energy 61% Y and 39% Se) and 0.33 from that at 258 cm⁻¹ (58% Se, 23% Ag and 11% Y).", "The lowest optical vibration's kinetic energy is 64% Se and 36% Y, and the highest one's 68% Se, 16% Au and 15% Ag.", "The lowest frequency is too near zero to tell whether the crystal would distort, since for such a vibration a real one under 20 cm⁻¹ can't be told from an imaginary one.", "By site, the lowest vibration's kinetic energy is 36% Y, 32% Se2 and 32% Se1."]}, "run_times": {"this_property": ["r²SCAN+rVV10 finite-difference Γ-point phonons with their ground state (8 atoms, 98 k-points): 67 s on 16 vCPUs (Intel Xeon).", "r²SCAN DFPT permittivity and Born charges with their ground state (8 atoms, 98 k-points, further k-points of its own for the field's response): 39 s on 16 vCPUs (Intel Xeon).", "Together these used 28 vCPU-minutes."]}}